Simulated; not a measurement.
{"material": "amorphous Hf₀.₇Mg₀.₃O₁.₄₆N₀.₁₆ on GaN", "family": "amorphous insulators on GaN and silicon carbide", "design": {"channel": "GaN", "host": "Hf", "guest": "Mg", "share": 0.3, "nitrogen": 0.1}, "what": "one periodic stack of amorphous Hf₀.₇Mg₀.₃O₁.₄₆N₀.₁₆ and GaN(0001), with two interfaces", "formula": "Ga120Hf30Mg13H18N128O70", "method": "Quenched from the melt with the learned potential PET-MAD, and partly relaxed in r²SCAN with the channel's inner planes held. The barriers use this stack's line-up, HSE06 edges for the channel, and dielectric-dependent PBE0 edges for the vibrating glass. The channel is two mirrored halves, whose backs are capped with hydrogen and face each other across a gap.", "check_against_measurements": {"summary": "Barriers for holes were compared with 18 photoemission values from three groups, mostly of simple oxides on GaN. A change of insulator within one group's values was 0.63 eV off, against 1.03 eV for predicting no change, but among the metal oxides alone it was hardly better than predicting no change. Barriers for electrons failed the same check (1.6 eV off, no better than no change), and oxynitrides, the interface's own dipole and the other properties are unchecked.", "properties": {"barrier for holes": {"bar": "missed, with an error in a change of 0.63 eV, where 0.5 was allowed and predicting no change gives 1.03", "least_change_taken_as_resolved": "0.65 eV"}}, "failed": {"barrier for electrons": "an error in a change of 1.63 eV, against a bar of 0.50 and 1.60 for predicting no change"}}, "known_limit": "Against 12 measured cases on GaN and SiC, ten of this method's conduction edges were within about 0.8 eV, as often high as low. MgO's was about 3 eV too low, and that of an oxide of Al and Ti 1.5 eV too high. So a change in the barrier for electrons between insulators was no better than predicting none.", "caveats": ["By our own rule, a cell is partly crystallised if its cations' strongest Bragg peak is over half a perfect crystal's. Glassy ones have 0.15 to 0.4 of it, and some lie between.", "The hybrid's gaps of these glasses can miss those of real films by about 2 eV either way. Silica's is 9.9 eV against a measured 8.9 (Afanas'ev and Stesmans, 2000), and MgO's barriers on GaN are 2.3 eV for holes and 0.1 for electrons, against a measured 1.2 and 2.8 (Supardan and colleagues, 2019)."], "against_photoemission": "This very pair wasn't compared. In the check's HfO₂ on GaN, the barrier for holes is 0.31 eV above the median of 2 series of measurements (whose values span 1.3 eV). Nitrogen moves the valence edge, and this design may miss by another amount.", "quench_ps": 13.8, "partly_crystallised": false, "strongest_bragg_peak_of_the_cations": 0.336, "barriers_ev": {"electrons": 1.582, "holes": 0.729}, "r2scan_gap_at_one_k_point_ev": 2.278, "largest_force_left_ev_angstrom": 0.09, "structure_from_learned_potential": {"lattice_angstrom": [[9.567, 5.524, 0.0], [-9.567, 5.524, 0.0], [0.0, 0.0, 44.283]], "sites_fractional": [["Ga", 0.9982, 0.4919, 0.6344], ["Ga", 0.1664, 0.8277, 0.6336], ["Ga", 0.0001, 0.9939, 0.6321], ["Ga", 0.1643, 0.3268, 0.6348], ["Ga", 0.3339, 0.6622, 0.6337], ["Ga", 0.3296, 0.1599, 0.6358], ["Ga", 0.4989, 0.4951, 0.6333], ["Ga", 0.665, 0.827, 0.6306], ["Ga", 0.4968, 0.9923, 0.6335], ["Ga", 0.6658, 0.3256, 0.6329], ["Ga", 0.8342, 0.6583, 0.6348], ["Ga", 0.8329, 0.1572, 0.6325], ["N", 0.1657, 0.6603, 0.62], ["N", 0.3316, 0.9957, 0.6193], ["N", 0.1661, 0.1629, 0.6195], ["N", 0.3309, 0.4942, 0.6201], ["N", 0.4979, 0.8284, 0.6184], ["N", 0.497, 0.3271, 0.6196], ["N", 0.6668, 0.6595, 0.619], ["N", 0.8335, 0.9926, 0.6179], ["N", 0.6656, 0.158, 0.6195], ["N", 0.8328, 0.4913, 0.6189], ["N", 0.9995, 0.8262, 0.6193], ["N", 0.9996, 0.3268, 0.6193], ["Ga", 0.1664, 0.6658, 0.5754], ["Ga", 0.3329, 0.9999, 0.5753], ["Ga", 0.1672, 0.1667, 0.5752], ["Ga", 0.3329, 0.4991, 0.5753], ["Ga", 0.4994, 0.833, 0.5745], ["Ga", 0.4993, 0.3322, 0.5754], ["Ga", 0.6671, 0.6652, 0.5749], ["Ga", 0.8338, 0.9994, 0.5742], ["Ga", 0.6665, 0.1656, 0.575], ["Ga", 0.8335, 0.499, 0.5751], ["Ga", 0.9998, 0.8319, 0.5751], ["Ga", 0.0004, 0.3329, 0.5752], ["N", 0.0, 0.5, 0.5605], ["N", 0.1667, 0.8333, 0.5605], ["N", 0.0, 0.0, 0.5605], ["N", 0.1667, 0.3333, 0.5605], ["N", 0.3333, 0.6667, 0.5605], ["N", 0.3333, 0.1667, 0.5605], ["N", 0.5, 0.5, 0.5605], ["N", 0.6667, 0.8333, 0.5605], ["N", 0.5, 0.0, 0.5605], ["N", 0.6667, 0.3333, 0.5605], ["N", 0.8333, 0.6667, 0.5605], ["N", 0.8333, 0.1667, 0.5605], ["Ga", 0.0, 0.5, 0.5163], ["Ga", 0.1667, 0.8333, 0.5163], ["Ga", 0.0, 0.0, 0.5163], ["Ga", 0.1667, 0.3333, 0.5163], ["Ga", 0.3333, 0.6667, 0.5163], ["Ga", 0.3333, 0.1667, 0.5163], ["Ga", 0.5, 0.5, 0.5163], ["Ga", 0.6667, 0.8333, 0.5163], ["Ga", 0.5, 0.0, 0.5163], ["Ga", 0.6667, 0.3333, 0.5163], ["Ga", 0.8333, 0.6667, 0.5163], ["Ga", 0.8333, 0.1667, 0.5163], ["N", 0.1667, 0.6667, 0.5018], ["N", 0.3333, 1.0, 0.5018], ["N", 0.1667, 0.1667, 0.5018], ["N", 0.3333, 0.5, 0.5018], ["N", 0.5, 0.8333, 0.5018], ["N", 0.5, 0.3333, 0.5018], ["N", 0.6667, 0.6667, 0.5018], ["N", 0.8333, 1.0, 0.5018], ["N", 0.6667, 0.1667, 0.5018], ["N", 0.8333, 0.5, 0.5018], ["N", 0.0, 0.8333, 0.5018], ["N", 1.0, 0.3333, 0.5018], ["Ga", 0.1667, 0.6667, 0.4577], ["Ga", 0.3333, 1.0, 0.4577], ["Ga", 0.1667, 0.1667, 0.4577], ["Ga", 0.3333, 0.5, 0.4577], ["Ga", 0.5, 0.8333, 0.4577], ["Ga", 0.5, 0.3333, 0.4577], ["Ga", 0.6667, 0.6667, 0.4577], ["Ga", 0.8333, 1.0, 0.4577], ["Ga", 0.6667, 0.1667, 0.4577], ["Ga", 0.8333, 0.5, 0.4577], ["Ga", 0.0, 0.8333, 0.4577], ["Ga", 1.0, 0.3333, 0.4577], ["N", 0.0, 0.5, 0.4432], ["N", 0.1667, 0.8333, 0.4432], ["N", 0.0, 0.0, 0.4432], ["N", 0.1667, 0.3333, 0.4432], ["N", 0.3333, 0.6667, 0.4432], ["N", 0.3333, 0.1667, 0.4432], ["N", 0.5, 0.5, 0.4432], ["N", 0.6667, 0.8333, 0.4432], ["N", 0.5, 0.0, 0.4432], ["N", 0.6667, 0.3333, 0.4432], ["N", 0.8333, 0.6667, 0.4432], ["N", 0.8333, 0.1667, 0.4432], ["Ga", 0.0, 0.5, 0.399], ["Ga", 0.1667, 0.8333, 0.399], ["Ga", 0.0, 0.0, 0.399], ["Ga", 0.1667, 0.3333, 0.399], ["Ga", 0.3333, 0.6667, 0.399], ["Ga", 0.3333, 0.1667, 0.399], ["Ga", 0.5, 0.5, 0.399], ["Ga", 0.6667, 0.8333, 0.399], ["Ga", 0.5, 0.0, 0.399], ["Ga", 0.6667, 0.3333, 0.399], ["Ga", 0.8333, 0.6667, 0.399], ["Ga", 0.8333, 0.1667, 0.399], ["N", 0.1667, 0.6667, 0.3845], ["N", 0.3333, 1.0, 0.3845], ["N", 0.1667, 0.1667, 0.3845], ["N", 0.3333, 0.5, 0.3845], ["N", 0.5, 0.8333, 0.3845], ["N", 0.5, 0.3333, 0.3845], ["N", 0.6667, 0.6667, 0.3845], ["N", 0.8333, 1.0, 0.3845], ["N", 0.6667, 0.1667, 0.3845], ["N", 0.8333, 0.5, 0.3845], ["N", 0.0, 0.8333, 0.3845], ["N", 1.0, 0.3333, 0.3845], ["H", 0.3333, 1.0, 0.3615], ["H", 0.1667, 0.1667, 0.3615], ["H", 0.3333, 0.5, 0.3615], ["H", 0.5, 0.8333, 0.3615], ["H", 0.6667, 0.6667, 0.3615], ["H", 0.6667, 0.1667, 0.3615], ["H", 0.8333, 0.5, 0.3615], ["H", 0.0, 0.8333, 0.3615], ["H", 1.0, 0.3333, 0.3615], ["Ga", 0.998, 0.5023, 0.0024], ["Ga", 0.1677, 0.8352, 0.0014], ["Ga", 0.9991, 0.0011, 0.0009], ["Ga", 0.1619, 0.3341, 0.0005], ["Ga", 0.3314, 0.6709, 0.0005], ["Ga", 0.3338, 0.1703, 0.0008], ["Ga", 0.4998, 0.5004, 0.9998], ["Ga", 0.6655, 0.834, 0.0009], ["Ga", 0.5018, 0.0063, 0.9998], ["Ga", 0.6699, 0.338, 0.9991], ["Ga", 0.8302, 0.6651, 0.0002], ["Ga", 0.8309, 0.1679, 0.9999], ["N", 0.1678, 0.6701, 0.0157], ["N", 0.3338, 0.0036, 0.0144], ["N", 0.1653, 0.1686, 0.0145], ["N", 0.3322, 0.5021, 0.0133], ["N", 0.4998, 0.8371, 0.014], ["N", 0.5003, 0.3354, 0.0142], ["N", 0.6644, 0.6661, 0.0145], ["N", 0.8324, 0.0009, 0.0143], ["N", 0.6666, 0.1698, 0.0149], ["N", 0.8324, 0.5032, 0.0156], ["N", 0.9984, 0.8332, 0.0142], ["N", 0.9973, 0.3337, 0.0149], ["Ga", 0.1672, 0.6672, 0.0593], ["Ga", 0.3339, 0.0006, 0.0588], ["Ga", 0.1666, 0.1669, 0.0588], ["Ga", 0.3335, 0.5003, 0.0583], ["Ga", 0.5, 0.8341, 0.0585], ["Ga", 0.5007, 0.3338, 0.0585], ["Ga", 0.6665, 0.6662, 0.0587], ["Ga", 0.8332, 0.0004, 0.0587], ["Ga", 0.6669, 0.1674, 0.0586], ["Ga", 0.8327, 0.5002, 0.0591], ["Ga", 0.9995, 0.8329, 0.0587], ["Ga", 0.9994, 0.3329, 0.0589], ["N", 0.0, 0.5, 0.0731], ["N", 0.1667, 0.8333, 0.0731], ["N", 0.0, 0.0, 0.0731], ["N", 0.1667, 0.3333, 0.0731], ["N", 0.3333, 0.6667, 0.0731], ["N", 0.3333, 0.1667, 0.0731], ["N", 0.5, 0.5, 0.0731], ["N", 0.6667, 0.8333, 0.0731], ["N", 0.5, 0.0, 0.0731], ["N", 0.6667, 0.3333, 0.0731], ["N", 0.8333, 0.6667, 0.0731], ["N", 0.8333, 0.1667, 0.0731], ["Ga", 0.0, 0.5, 0.1173], ["Ga", 0.1667, 0.8333, 0.1173], ["Ga", 0.0, 0.0, 0.1173], ["Ga", 0.1667, 0.3333, 0.1173], ["Ga", 0.3333, 0.6667, 0.1173], ["Ga", 0.3333, 0.1667, 0.1173], ["Ga", 0.5, 0.5, 0.1173], ["Ga", 0.6667, 0.8333, 0.1173], ["Ga", 0.5, 0.0, 0.1173], ["Ga", 0.6667, 0.3333, 0.1173], ["Ga", 0.8333, 0.6667, 0.1173], ["Ga", 0.8333, 0.1667, 0.1173], ["N", 0.1667, 0.6667, 0.1318], ["N", 0.3333, 1.0, 0.1318], ["N", 0.1667, 0.1667, 0.1318], ["N", 0.3333, 0.5, 0.1318], ["N", 0.5, 0.8333, 0.1318], ["N", 0.5, 0.3333, 0.1318], ["N", 0.6667, 0.6667, 0.1318], ["N", 0.8333, 1.0, 0.1318], ["N", 0.6667, 0.1667, 0.1318], ["N", 0.8333, 0.5, 0.1318], ["N", 0.0, 0.8333, 0.1318], ["N", 1.0, 0.3333, 0.1318], ["Ga", 0.1667, 0.6667, 0.1759], ["Ga", 0.3333, 1.0, 0.1759], ["Ga", 0.1667, 0.1667, 0.1759], ["Ga", 0.3333, 0.5, 0.1759], ["Ga", 0.5, 0.8333, 0.1759], ["Ga", 0.5, 0.3333, 0.1759], ["Ga", 0.6667, 0.6667, 0.1759], ["Ga", 0.8333, 1.0, 0.1759], ["Ga", 0.6667, 0.1667, 0.1759], ["Ga", 0.8333, 0.5, 0.1759], ["Ga", 0.0, 0.8333, 0.1759], ["Ga", 1.0, 0.3333, 0.1759], ["N", 0.0, 0.5, 0.1904], ["N", 0.1667, 0.8333, 0.1904], ["N", 0.0, 0.0, 0.1904], ["N", 0.1667, 0.3333, 0.1904], ["N", 0.3333, 0.6667, 0.1904], ["N", 0.3333, 0.1667, 0.1904], ["N", 0.5, 0.5, 0.1904], ["N", 0.6667, 0.8333, 0.1904], ["N", 0.5, 0.0, 0.1904], ["N", 0.6667, 0.3333, 0.1904], ["N", 0.8333, 0.6667, 0.1904], ["N", 0.8333, 0.1667, 0.1904], ["Ga", 0.0, 0.5, 0.2346], ["Ga", 0.1667, 0.8333, 0.2346], ["Ga", 0.0, 0.0, 0.2346], ["Ga", 0.1667, 0.3333, 0.2346], ["Ga", 0.3333, 0.6667, 0.2346], ["Ga", 0.3333, 0.1667, 0.2346], ["Ga", 0.5, 0.5, 0.2346], ["Ga", 0.6667, 0.8333, 0.2346], ["Ga", 0.5, 0.0, 0.2346], ["Ga", 0.6667, 0.3333, 0.2346], ["Ga", 0.8333, 0.6667, 0.2346], ["Ga", 0.8333, 0.1667, 0.2346], ["N", 0.1667, 0.6667, 0.2491], ["N", 0.3333, 1.0, 0.2491], ["N", 0.1667, 0.1667, 0.2491], ["N", 0.3333, 0.5, 0.2491], ["N", 0.5, 0.8333, 0.2491], ["N", 0.5, 0.3333, 0.2491], ["N", 0.6667, 0.6667, 0.2491], ["N", 0.8333, 1.0, 0.2491], ["N", 0.6667, 0.1667, 0.2491], ["N", 0.8333, 0.5, 0.2491], ["N", 0.0, 0.8333, 0.2491], ["N", 1.0, 0.3333, 0.2491], ["H", 0.3333, 1.0, 0.2721], ["H", 0.1667, 0.1667, 0.2721], ["H", 0.3333, 0.5, 0.2721], ["H", 0.5, 0.8333, 0.2721], ["H", 0.6667, 0.6667, 0.2721], ["H", 0.6667, 0.1667, 0.2721], ["H", 0.8333, 0.5, 0.2721], ["H", 0.0, 0.8333, 0.2721], ["H", 1.0, 0.3333, 0.2721], ["O", 0.9962, 0.9796, 0.6745], ["Mg", 0.1414, 0.7309, 0.767], ["O", 0.6217, 0.9522, 0.7916], ["Hf", 0.3149, 0.3163, 0.7042], ["O", 0.7983, 0.575, 0.8971], ["N", 0.459, 0.3996, 0.8975], ["Mg", 0.6571, 0.4799, 0.6923], ["Hf", 0.5033, 0.2949, 0.8652], ["O", 0.8888, 0.3829, 0.7294], ["Hf", 0.8281, 0.9542, 0.6997], ["Mg", 0.6359, 0.0003, 0.7469], ["N", 0.6843, 0.349, 0.9573], ["Hf", 0.8303, 0.8359, 0.9328], ["Hf", 0.0199, 0.103, 0.7569], ["N", 0.3109, 0.5146, 0.9117], ["O", 0.4838, 0.9116, 0.8423], ["O", 0.6485, 0.4474, 0.8418], ["Hf", 0.6673, 0.1785, 0.9351], ["Mg", 0.8176, 0.9826, 0.8144], ["Hf", 0.6476, 0.4619, 0.9265], ["N", 0.3139, 0.1507, 0.6788], ["O", 0.0662, 0.4867, 0.7865], ["O", 0.15, 0.0887, 0.7909], ["Hf", 0.3295, 0.4633, 0.8671], ["O", 0.3363, 0.3, 0.8416], ["Hf", 0.6953, 0.654, 0.8624], ["O", 0.8621, 0.9867, 0.9035], ["N", 0.9609, 0.1797, 0.7929], ["O", 0.2221, 0.6586, 0.7359], ["Mg", 0.6772, 0.9569, 0.8808], ["O", 0.6433, 0.3057, 0.6745], ["Mg", 0.9978, 0.6773, 0.9389], ["O", 0.5041, 0.0214, 0.9577], ["Hf", 0.3097, 0.9212, 0.8597], ["O", 0.7706, 0.1311, 0.8405], ["O", 0.2039, 0.1482, 0.7324], ["O", 0.9292, 0.4711, 0.8481], ["O", 0.4668, 0.2694, 0.7827], ["O", 0.9627, 0.9289, 0.7294], ["O", 0.9993, 0.4697, 0.676], ["O", 0.4757, 0.9847, 0.6758], ["O", 0.2967, 0.683, 0.7973], ["O", 0.7455, 0.1508, 0.8962], ["O", 0.608, 0.2814, 0.9017], ["O", 0.3253, 0.6384, 0.8528], ["Mg", 0.3575, 0.8616, 0.9347], ["Mg", 0.8218, 0.5376, 0.8157], ["Hf", 0.0512, 0.8855, 0.8129], ["O", 0.0309, 0.753, 0.7299], ["O", 0.2709, 0.3842, 0.7913], ["O", 0.9962, 0.9954, 0.9582], ["Mg", 0.0273, 0.9994, 0.8787], ["O", 0.6803, 0.5302, 0.7838], ["Hf", 0.1355, 0.9563, 0.7039], ["O", 0.7392, 0.2882, 0.7903], ["O", 0.5017, 0.8337, 0.7243], ["O", 0.8262, 0.6665, 0.9572], ["O", 0.1018, 0.6398, 0.9072], ["O", 0.8891, 0.8849, 0.7851], ["O", 0.315, 0.1764, 0.9584], ["O", 0.501, 0.8441, 0.9082], ["Hf", 0.4807, 0.452, 0.8023], ["Hf", 0.8509, 0.7233, 0.7525], ["O", 0.0084, 0.8494, 0.9108], ["O", 0.4635, 0.1201, 0.8426], ["Hf", 0.4884, 0.7423, 0.8208], ["O", 0.1761, 0.8472, 0.9589], ["O", 0.8837, 0.7224, 0.8436], ["O", 0.8204, 0.1609, 0.9583], ["O", 0.6636, 0.8277, 0.6724], ["Hf", 0.9087, 0.2959, 0.868], ["O", 0.999, 0.3333, 0.9088], ["Mg", 0.9789, 0.6525, 0.8745], ["O", 0.3316, 0.6852, 0.9578], ["Mg", 0.9381, 0.5745, 0.704], ["O", 0.1506, 0.3356, 0.958], ["N", 0.1141, 0.3678, 0.8501], ["O", 0.4962, 0.4995, 0.6766], ["Mg", 0.9692, 0.1615, 0.9322], ["N", 0.5071, 0.576, 0.8402], ["O", 0.4943, 0.4937, 0.9563], ["Hf", 0.64, 0.351, 0.7562], ["O", 0.1609, 0.322, 0.6783], ["O", 0.8519, 0.1376, 0.6739], ["O", 0.4823, 0.6245, 0.7826], ["O", 0.6631, 0.8111, 0.9591], ["O", 0.7062, 0.7549, 0.725], ["Hf", 0.1278, 0.221, 0.8206], ["O", 0.2223, 0.9064, 0.7909], ["Hf", 0.4904, 0.1494, 0.6989], ["Hf", 0.6087, 0.0949, 0.8173], ["O", 0.3793, 0.5086, 0.7273], ["O", 0.1715, 0.8229, 0.6764], ["O", 0.5001, 0.3277, 0.7216], ["O", 0.1615, 0.1568, 0.9095], ["O", 0.9621, 0.6882, 0.7884], ["O", 0.3595, 0.6807, 0.6758], ["Hf", 0.1433, 0.5634, 0.8298], ["O", 0.9858, 0.0372, 0.8396], ["O", 0.6564, 0.6986, 0.9061], ["O", 0.3108, 0.9682, 0.9042], ["O", 0.5908, 0.1542, 0.739], ["N", 0.8486, 0.0984, 0.7326], ["Hf", 0.9777, 0.304, 0.7007], ["O", 0.3148, 0.9755, 0.7256], ["O", 0.0159, 0.531, 0.9619], ["O", 0.1705, 0.9786, 0.8524], ["O", 0.8307, 0.6278, 0.6749], ["O", 0.1452, 0.7357, 0.846], ["O", 0.0994, 0.3295, 0.7404], ["Hf", 0.2757, 0.5362, 0.7633], ["Hf", 0.5215, 0.6801, 0.7028], ["Hf", 0.9181, 0.3097, 0.769], ["O", 0.7645, 0.5297, 0.7309], ["Hf", 0.1325, 0.506, 0.9304], ["O", 0.6878, 0.8347, 0.8463], ["Hf", 0.4881, 0.6863, 0.93], ["Hf", 0.322, 0.8055, 0.7038], ["Mg", 0.3052, 0.0862, 0.7684], ["Hf", 0.1838, 0.0044, 0.9325], ["Hf", 0.3139, 0.3388, 0.9319]]}, "structure_after_r2scan": {"lattice_angstrom": [[9.567, 5.524, 0.0], [-9.567, 5.524, 0.0], [0.0, 0.0, 44.283]], "sites_fractional": [["Ga", 0.9988, 0.4933, 0.6344], ["Ga", 0.1674, 0.8296, 0.6335], ["Ga", 0.0009, 0.9953, 0.6318], ["Ga", 0.1651, 0.3283, 0.635], ["Ga", 0.3345, 0.664, 0.6338], ["Ga", 0.3304, 0.1623, 0.6358], ["Ga", 0.4999, 0.4971, 0.6334], ["Ga", 0.6659, 0.8289, 0.6305], ["Ga", 0.498, 0.9948, 0.6334], ["Ga", 0.6666, 0.3275, 0.6328], ["Ga", 0.8353, 0.66, 0.6346], ["Ga", 0.8345, 0.1592, 0.6325], ["N", 0.1665, 0.6619, 0.62], ["N", 0.3326, 0.9977, 0.6191], ["N", 0.1665, 0.1647, 0.6193], ["N", 0.3317, 0.4959, 0.6201], ["N", 0.4986, 0.8302, 0.6184], ["N", 0.4981, 0.3294, 0.6195], ["N", 0.6676, 0.6614, 0.6189], ["N", 0.8342, 0.9942, 0.6177], ["N", 0.667, 0.1601, 0.6194], ["N", 0.8339, 0.4927, 0.6187], ["N", 0.0006, 0.8277, 0.619], ["N", 0.0009, 0.3285, 0.6192], ["Ga", 0.1665, 0.666, 0.5755], ["Ga", 0.3331, 0.0003, 0.5753], ["Ga", 0.1674, 0.1671, 0.5753], ["Ga", 0.3329, 0.4993, 0.5755], ["Ga", 0.4993, 0.8333, 0.5746], ["Ga", 0.4993, 0.3325, 0.5755], ["Ga", 0.6671, 0.6653, 0.575], ["Ga", 0.8338, 0.9997, 0.5742], ["Ga", 0.6666, 0.1658, 0.5751], ["Ga", 0.8336, 0.4992, 0.5751], ["Ga", 0.9999, 0.832, 0.5751], ["Ga", 0.0007, 0.3332, 0.5753], ["N", 0.0, 0.5, 0.5605], ["N", 0.1667, 0.8333, 0.5605], ["N", 0.0, 0.0, 0.5605], ["N", 0.1667, 0.3333, 0.5605], ["N", 0.3333, 0.6667, 0.5605], ["N", 0.3333, 0.1667, 0.5605], ["N", 0.5, 0.5, 0.5605], ["N", 0.6667, 0.8333, 0.5605], ["N", 0.5, 0.0, 0.5605], ["N", 0.6667, 0.3333, 0.5605], ["N", 0.8333, 0.6667, 0.5605], ["N", 0.8333, 0.1667, 0.5605], ["Ga", 0.0, 0.5, 0.5163], ["Ga", 0.1667, 0.8333, 0.5163], ["Ga", 0.0, 0.0, 0.5163], ["Ga", 0.1667, 0.3333, 0.5163], ["Ga", 0.3333, 0.6667, 0.5163], ["Ga", 0.3333, 0.1667, 0.5163], ["Ga", 0.5, 0.5, 0.5163], ["Ga", 0.6667, 0.8333, 0.5163], ["Ga", 0.5, 0.0, 0.5163], ["Ga", 0.6667, 0.3333, 0.5163], ["Ga", 0.8333, 0.6667, 0.5163], ["Ga", 0.8333, 0.1667, 0.5163], ["N", 0.1667, 0.6667, 0.5018], ["N", 0.3333, 1.0, 0.5018], ["N", 0.1667, 0.1667, 0.5018], ["N", 0.3333, 0.5, 0.5018], ["N", 0.5, 0.8333, 0.5018], ["N", 0.5, 0.3333, 0.5018], ["N", 0.6667, 0.6667, 0.5018], ["N", 0.8333, 1.0, 0.5018], ["N", 0.6667, 0.1667, 0.5018], ["N", 0.8333, 0.5, 0.5018], ["N", 0.0, 0.8333, 0.5018], ["N", 1.0, 0.3333, 0.5018], ["Ga", 0.1667, 0.6667, 0.4577], ["Ga", 0.3333, 1.0, 0.4577], ["Ga", 0.1667, 0.1667, 0.4577], ["Ga", 0.3333, 0.5, 0.4577], ["Ga", 0.5, 0.8333, 0.4577], ["Ga", 0.5, 0.3333, 0.4577], ["Ga", 0.6667, 0.6667, 0.4577], ["Ga", 0.8333, 1.0, 0.4577], ["Ga", 0.6667, 0.1667, 0.4577], ["Ga", 0.8333, 0.5, 0.4577], ["Ga", 0.0, 0.8333, 0.4577], ["Ga", 1.0, 0.3333, 0.4577], ["N", 0.0, 0.5, 0.4432], ["N", 0.1667, 0.8333, 0.4432], ["N", 0.0, 0.0, 0.4432], ["N", 0.1667, 0.3333, 0.4432], ["N", 0.3333, 0.6667, 0.4432], ["N", 0.3333, 0.1667, 0.4432], ["N", 0.5, 0.5, 0.4432], ["N", 0.6667, 0.8333, 0.4432], ["N", 0.5, 0.0, 0.4432], ["N", 0.6667, 0.3333, 0.4432], ["N", 0.8333, 0.6667, 0.4432], ["N", 0.8333, 0.1667, 0.4432], ["Ga", 0.0, 0.5, 0.399], ["Ga", 0.1667, 0.8333, 0.399], ["Ga", 0.0, 0.0, 0.399], ["Ga", 0.1667, 0.3333, 0.399], ["Ga", 0.3333, 0.6667, 0.399], ["Ga", 0.3333, 0.1667, 0.399], ["Ga", 0.5, 0.5, 0.399], ["Ga", 0.6667, 0.8333, 0.399], ["Ga", 0.5, 0.0, 0.399], ["Ga", 0.6667, 0.3333, 0.399], ["Ga", 0.8333, 0.6667, 0.399], ["Ga", 0.8333, 0.1667, 0.399], ["N", 0.1667, 0.6667, 0.3845], ["N", 0.3333, 1.0, 0.3845], ["N", 0.1667, 0.1667, 0.3845], ["N", 0.3333, 0.5, 0.3845], ["N", 0.5, 0.8333, 0.3845], ["N", 0.5, 0.3333, 0.3845], ["N", 0.6667, 0.6667, 0.3845], ["N", 0.8333, 1.0, 0.3845], ["N", 0.6667, 0.1667, 0.3845], ["N", 0.8333, 0.5, 0.3845], ["N", 0.0, 0.8333, 0.3845], ["N", 1.0, 0.3333, 0.3845], ["H", 0.3333, 1.0, 0.3615], ["H", 0.1667, 0.1667, 0.3615], ["H", 0.3333, 0.5, 0.3615], ["H", 0.5, 0.8333, 0.3615], ["H", 0.6667, 0.6667, 0.3615], ["H", 0.6667, 0.1667, 0.3615], ["H", 0.8333, 0.5, 0.3615], ["H", 0.0, 0.8333, 0.3615], ["H", 1.0, 0.3333, 0.3615], ["Ga", 0.9991, 0.5056, 0.0018], ["Ga", 0.1689, 0.8383, 0.0011], ["Ga", 0.0001, 0.004, 0.0006], ["Ga", 0.1629, 0.3374, 0.0001], ["Ga", 0.3328, 0.6741, 0.0004], ["Ga", 0.3349, 0.1733, 0.0007], ["Ga", 0.5011, 0.5033, 0.9996], ["Ga", 0.6671, 0.8371, 0.0008], ["Ga", 0.5032, 0.0095, 0.9995], ["Ga", 0.6704, 0.341, 0.9986], ["Ga", 0.8313, 0.6679, 0.9997], ["Ga", 0.8317, 0.171, 0.9996], ["N", 0.1691, 0.6733, 0.0156], ["N", 0.335, 0.0064, 0.0144], ["N", 0.166, 0.1716, 0.0144], ["N", 0.3336, 0.5051, 0.0134], ["N", 0.5014, 0.8401, 0.014], ["N", 0.5011, 0.3382, 0.0143], ["N", 0.6659, 0.6689, 0.0145], ["N", 0.8336, 0.0041, 0.0143], ["N", 0.6677, 0.1728, 0.0147], ["N", 0.8336, 0.506, 0.0154], ["N", 0.9995, 0.8359, 0.0141], ["N", 0.9983, 0.337, 0.0147], ["Ga", 0.1671, 0.6675, 0.0591], ["Ga", 0.334, 0.001, 0.0586], ["Ga", 0.1666, 0.1674, 0.0586], ["Ga", 0.3336, 0.5006, 0.0581], ["Ga", 0.5002, 0.8346, 0.0584], ["Ga", 0.5008, 0.3341, 0.0583], ["Ga", 0.6667, 0.6665, 0.0585], ["Ga", 0.8334, 0.0009, 0.0585], ["Ga", 0.6669, 0.1677, 0.0584], ["Ga", 0.8328, 0.5005, 0.0588], ["Ga", 0.9995, 0.8331, 0.0584], ["Ga", 0.9995, 0.3334, 0.0586], ["N", 0.0, 0.5, 0.0731], ["N", 0.1667, 0.8333, 0.0731], ["N", 0.0, 0.0, 0.0731], ["N", 0.1667, 0.3333, 0.0731], ["N", 0.3333, 0.6667, 0.0731], ["N", 0.3333, 0.1667, 0.0731], ["N", 0.5, 0.5, 0.0731], ["N", 0.6667, 0.8333, 0.0731], ["N", 0.5, 0.0, 0.0731], ["N", 0.6667, 0.3333, 0.0731], ["N", 0.8333, 0.6667, 0.0731], ["N", 0.8333, 0.1667, 0.0731], ["Ga", 0.0, 0.5, 0.1173], ["Ga", 0.1667, 0.8333, 0.1173], ["Ga", 0.0, 0.0, 0.1173], ["Ga", 0.1667, 0.3333, 0.1173], ["Ga", 0.3333, 0.6667, 0.1173], ["Ga", 0.3333, 0.1667, 0.1173], ["Ga", 0.5, 0.5, 0.1173], ["Ga", 0.6667, 0.8333, 0.1173], ["Ga", 0.5, 0.0, 0.1173], ["Ga", 0.6667, 0.3333, 0.1173], ["Ga", 0.8333, 0.6667, 0.1173], ["Ga", 0.8333, 0.1667, 0.1173], ["N", 0.1667, 0.6667, 0.1318], ["N", 0.3333, 1.0, 0.1318], ["N", 0.1667, 0.1667, 0.1318], ["N", 0.3333, 0.5, 0.1318], ["N", 0.5, 0.8333, 0.1318], ["N", 0.5, 0.3333, 0.1318], ["N", 0.6667, 0.6667, 0.1318], ["N", 0.8333, 1.0, 0.1318], ["N", 0.6667, 0.1667, 0.1318], ["N", 0.8333, 0.5, 0.1318], ["N", 0.0, 0.8333, 0.1318], ["N", 1.0, 0.3333, 0.1318], ["Ga", 0.1667, 0.6667, 0.1759], ["Ga", 0.3333, 1.0, 0.1759], ["Ga", 0.1667, 0.1667, 0.1759], ["Ga", 0.3333, 0.5, 0.1759], ["Ga", 0.5, 0.8333, 0.1759], ["Ga", 0.5, 0.3333, 0.1759], ["Ga", 0.6667, 0.6667, 0.1759], ["Ga", 0.8333, 1.0, 0.1759], ["Ga", 0.6667, 0.1667, 0.1759], ["Ga", 0.8333, 0.5, 0.1759], ["Ga", 0.0, 0.8333, 0.1759], ["Ga", 1.0, 0.3333, 0.1759], ["N", 0.0, 0.5, 0.1904], ["N", 0.1667, 0.8333, 0.1904], ["N", 0.0, 0.0, 0.1904], ["N", 0.1667, 0.3333, 0.1904], ["N", 0.3333, 0.6667, 0.1904], ["N", 0.3333, 0.1667, 0.1904], ["N", 0.5, 0.5, 0.1904], ["N", 0.6667, 0.8333, 0.1904], ["N", 0.5, 0.0, 0.1904], ["N", 0.6667, 0.3333, 0.1904], ["N", 0.8333, 0.6667, 0.1904], ["N", 0.8333, 0.1667, 0.1904], ["Ga", 0.0, 0.5, 0.2346], ["Ga", 0.1667, 0.8333, 0.2346], ["Ga", 0.0, 0.0, 0.2346], ["Ga", 0.1667, 0.3333, 0.2346], ["Ga", 0.3333, 0.6667, 0.2346], ["Ga", 0.3333, 0.1667, 0.2346], ["Ga", 0.5, 0.5, 0.2346], ["Ga", 0.6667, 0.8333, 0.2346], ["Ga", 0.5, 0.0, 0.2346], ["Ga", 0.6667, 0.3333, 0.2346], ["Ga", 0.8333, 0.6667, 0.2346], ["Ga", 0.8333, 0.1667, 0.2346], ["N", 0.1667, 0.6667, 0.2491], ["N", 0.3333, 1.0, 0.2491], ["N", 0.1667, 0.1667, 0.2491], ["N", 0.3333, 0.5, 0.2491], ["N", 0.5, 0.8333, 0.2491], ["N", 0.5, 0.3333, 0.2491], ["N", 0.6667, 0.6667, 0.2491], ["N", 0.8333, 1.0, 0.2491], ["N", 0.6667, 0.1667, 0.2491], ["N", 0.8333, 0.5, 0.2491], ["N", 0.0, 0.8333, 0.2491], ["N", 1.0, 0.3333, 0.2491], ["H", 0.3333, 1.0, 0.2721], ["H", 0.1667, 0.1667, 0.2721], ["H", 0.3333, 0.5, 0.2721], ["H", 0.5, 0.8333, 0.2721], ["H", 0.6667, 0.6667, 0.2721], ["H", 0.6667, 0.1667, 0.2721], ["H", 0.8333, 0.5, 0.2721], ["H", 0.0, 0.8333, 0.2721], ["H", 1.0, 0.3333, 0.2721], ["O", 0.9977, 0.9801, 0.6737], ["Mg", 0.1483, 0.7408, 0.7672], ["O", 0.6272, 0.9621, 0.7915], ["Hf", 0.3153, 0.3208, 0.7049], ["O", 0.8035, 0.5909, 0.8968], ["N", 0.4606, 0.4019, 0.8979], ["Mg", 0.6583, 0.4842, 0.6924], ["Hf", 0.5106, 0.3055, 0.8647], ["O", 0.886, 0.3838, 0.7293], ["Hf", 0.8308, 0.9569, 0.6993], ["Mg", 0.6407, 0.0075, 0.7467], ["N", 0.6824, 0.3535, 0.9568], ["Hf", 0.833, 0.8424, 0.9323], ["Hf", 0.0181, 0.1, 0.7576], ["N", 0.3165, 0.5228, 0.9117], ["O", 0.4884, 0.9212, 0.842], ["O", 0.6527, 0.4608, 0.8411], ["Hf", 0.6696, 0.1851, 0.9346], ["Mg", 0.8228, 0.9946, 0.8146], ["Hf", 0.6519, 0.4711, 0.9258], ["N", 0.315, 0.1557, 0.6787], ["O", 0.0704, 0.497, 0.7866], ["O", 0.1576, 0.1, 0.7911], ["Hf", 0.3344, 0.4743, 0.8669], ["O", 0.3436, 0.3127, 0.8415], ["Hf", 0.7013, 0.6689, 0.862], ["O", 0.8652, 0.9929, 0.9032], ["N", 0.966, 0.1876, 0.7927], ["O", 0.2267, 0.6665, 0.7358], ["Mg", 0.6801, 0.9663, 0.8802], ["O", 0.6432, 0.3096, 0.6742], ["Mg", 0.0017, 0.6857, 0.9384], ["O", 0.507, 0.0272, 0.9576], ["Hf", 0.3161, 0.9324, 0.8595], ["O", 0.7752, 0.1433, 0.8403], ["O", 0.2042, 0.1518, 0.7324], ["O", 0.934, 0.4823, 0.8481], ["O", 0.4735, 0.2801, 0.7828], ["O", 0.9643, 0.9309, 0.7286], ["O", 0.9994, 0.4712, 0.6758], ["O", 0.4786, 0.9916, 0.6754], ["O", 0.3012, 0.693, 0.797], ["O", 0.7513, 0.1571, 0.8965], ["O", 0.6249, 0.2983, 0.9], ["O", 0.3288, 0.6476, 0.8525], ["Mg", 0.359, 0.8692, 0.9344], ["Mg", 0.8277, 0.5513, 0.8157], ["Hf", 0.0585, 0.8972, 0.8129], ["O", 0.0345, 0.7567, 0.7297], ["O", 0.2766, 0.3936, 0.7911], ["O", 0.9967, 0.9998, 0.9582], ["Mg", 0.0326, 0.0094, 0.8785], ["O", 0.6875, 0.5417, 0.7832], ["Hf", 0.1376, 0.961, 0.7036], ["O", 0.7441, 0.2947, 0.7901], ["O", 0.5063, 0.8411, 0.7235], ["O", 0.829, 0.6727, 0.9569], ["O", 0.1079, 0.6504, 0.9068], ["O", 0.897, 0.898, 0.7843], ["O", 0.3161, 0.1823, 0.9587], ["O", 0.5027, 0.8522, 0.908], ["Hf", 0.4878, 0.4638, 0.8022], ["Hf", 0.8546, 0.728, 0.7523], ["O", 0.0127, 0.8575, 0.9104], ["O", 0.4693, 0.1305, 0.8422], ["Hf", 0.4925, 0.7525, 0.8203], ["O", 0.1784, 0.8553, 0.9588], ["O", 0.89, 0.7359, 0.8431], ["O", 0.8215, 0.1677, 0.9581], ["O", 0.6658, 0.83, 0.672], ["Hf", 0.9133, 0.307, 0.8676], ["O", 0.0023, 0.3434, 0.9087], ["Mg", 0.9843, 0.6651, 0.8741], ["O", 0.3346, 0.693, 0.958], ["Mg", 0.9402, 0.5773, 0.704], ["O", 0.1528, 0.3439, 0.9578], ["N", 0.1179, 0.3782, 0.8501], ["O", 0.4976, 0.504, 0.6763], ["Mg", 0.9703, 0.1697, 0.9314], ["N", 0.5129, 0.5885, 0.84], ["O", 0.4969, 0.4997, 0.9565], ["Hf", 0.6452, 0.3577, 0.756], ["O", 0.1635, 0.3259, 0.6781], ["O", 0.8568, 0.1407, 0.6735], ["O", 0.4881, 0.6349, 0.7822], ["O", 0.6674, 0.8188, 0.959], ["O", 0.7084, 0.7588, 0.7248], ["Hf", 0.134, 0.2314, 0.8206], ["O", 0.2292, 0.9172, 0.7909], ["Hf", 0.492, 0.1542, 0.6991], ["Hf", 0.6137, 0.1051, 0.8168], ["O", 0.3828, 0.5147, 0.7274], ["O", 0.1743, 0.8278, 0.6759], ["O", 0.5023, 0.3332, 0.7216], ["O", 0.1633, 0.1647, 0.9097], ["O", 0.9683, 0.6995, 0.7883], ["O", 0.3609, 0.6853, 0.6757], ["Hf", 0.1479, 0.5747, 0.8297], ["O", 0.9914, 0.0469, 0.8393], ["O", 0.6567, 0.7061, 0.9058], ["O", 0.3167, 0.9802, 0.9041], ["O", 0.5921, 0.1593, 0.7391], ["N", 0.8539, 0.1037, 0.7321], ["Hf", 0.9789, 0.307, 0.7012], ["O", 0.3176, 0.9811, 0.725], ["O", 0.0192, 0.5392, 0.9616], ["O", 0.1778, 0.9909, 0.8524], ["O", 0.8321, 0.6294, 0.6745], ["O", 0.1507, 0.7481, 0.8456], ["O", 0.1042, 0.3419, 0.7402], ["Hf", 0.28, 0.5442, 0.7632], ["Hf", 0.524, 0.6848, 0.7029], ["Hf", 0.926, 0.3191, 0.7691], ["O", 0.7682, 0.5355, 0.7306], ["Hf", 0.1374, 0.5152, 0.9301], ["O", 0.6947, 0.8469, 0.8461], ["Hf", 0.4918, 0.6967, 0.9301], ["Hf", 0.3253, 0.8116, 0.7037], ["Mg", 0.3116, 0.0974, 0.7684], ["Hf", 0.1868, 0.0125, 0.9322], ["Hf", 0.3178, 0.3462, 0.9321]]}, "definitions": "The barrier for holes is the channel's valence edge less the insulator's, and that for electrons is the insulator's conduction edge less the channel's. By our own rule, the glass's valence edge passes over one filled level for every 20 anions, which in oxides usually puts it 0.2 to 0.7 eV under the highest, and with nitrogen can put it further. Its conduction edge passes over up to as many empty levels that are spread over fewer than ten atoms.", "run_times": ["r²SCAN and HSE06 on the channel's crystal (4 atoms): 11 s on 16 vCPUs (Intel Xeon).", "melt, quench and vibrations of the glass with PET-MAD, 6 runs (105 atoms): 1,005 to 2,029 s each on 4 vCPUs (AMD EPYC, Intel Xeon).", "r²SCAN relaxation of the glass in the DFT code, 6 runs (105 atoms): 197 to 789 s each on 16 vCPUs (Intel Xeon).", "levels of the glass in the DFT code, once with HSE06 and twice with dielectric-dependent PBE0, 6 runs (105 atoms): 624 to 1,485 s each on 16 vCPUs (Intel Xeon).", "melt and quench of the insulator on the channel with PET-MAD, 10 runs (289 atoms): 1,126 to 2,081 s each on 16 vCPUs (AMD EPYC).", "r²SCAN relaxation of the stack in the DFT code, 10 runs (379 atoms): 362 to 1,571 s each on 16 vCPUs (Intel Xeon)."]}